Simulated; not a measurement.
{"formula": "BaCaNiGa", "space_group": "R3m", "property": "electric field gradients and quadrupole couplings", "method": {"name": "r²SCAN+rVV10", "program": "our DFT code", "known_error": "These runs use our DFT code's usual PAW data, as the ground state did."}, "notes": ["The gradients are for atoms at rest. Vzz is the tensor's principal value of largest size. A coupling is the size of eQVzz/h, for the isotope's tabulated quadrupole moment Q (Stone, IAEA, INDC(NDS)-0833, 2021).", "The gradients are those of the magnetic state, whose order, uneven filling of the orbitals or slight distortion can give a site a gradient or an asymmetry that the structure's symmetry forbids. Where it makes a site's atoms differ, the largest is given. An NQR line leaves out the hyperfine field of that order, which would split it."], "caution": "Some of these results are doubtful; see the notes after them.", "values": {"sites": {"Ba": {"Vzz_1e21_V_per_m2": -9.93, "asymmetry": 0.14, "isotope": "137Ba", "quadrupole_coupling_size_MHz": 56.7, "highest_NQR_line_MHz": 28.4}, "Ca": {"Vzz_1e21_V_per_m2": 0.6, "asymmetry": 0.12, "isotope": "43Ca", "quadrupole_coupling_size_MHz": 0.588, "highest_NQR_line_MHz": 0.126}, "Ni": {"Vzz_1e21_V_per_m2": 3.17, "asymmetry": 0.4, "isotope": "61Ni", "quadrupole_coupling_size_MHz": 12.4, "highest_NQR_line_MHz": 6.37}, "Ga": {"Vzz_1e21_V_per_m2": 8.08, "asymmetry": 0.29, "Vzz_axis": "along c", "isotope": "69Ga", "quadrupole_coupling_size_MHz": 33.4, "highest_NQR_line_MHz": 16.9}}}, "structure": {"cell": {"a": 4.217, "c": 23.981}, "sites": [["Ba", "3a", 0, 0, 0], ["Ca", "3a", 0, 0, 0.1707], ["Ni", "3a", 0, 0, 0.4275], ["Ga", "3a", 0, 0, 0.7615]], "relaxed_in": "r²SCAN+rVV10", "starting_structure": "a calculated one from the Alexandria database"}, "ground_state": {"method": "r²SCAN+rVV10", "program": "our DFT code", "energy_above_hull_meV_per_atom": 90, "magnetic_order": "antiferromagnetic"}, "notes_on_the_results": {"notes": ["The gradient at Ni is less sure than the known error says. In our repeats of gradients over 0.3 × 10²¹ V/m² that passed our other checks, our DFT code's and VASP's sizes differed by over a quarter at 17 of 48 sites of Ni, against 4% of the sites of most other elements.", "At Ba, Ca and Ni, a coarser mesh of k-points may change the gradient by up to a quarter, or by 0.04 × 10²¹ V/m² where it is small.", "The remaining notes are on the crystal's structure and ground state.", "Only some starts reach its moments, and DFT often gives such a metal moments that the real one lacks, so this one's may not be real.", "In its magnetic order, a distortion strains the crystal by up to 2.8% and shifts atoms by up to 0.07 Å, which is averaged out in the structure that is given."]}, "run_times": {"this_property": ["Our DFT code, r²SCAN+rVV10 single point with electric field gradients (8 atoms, 1,584 k-points, spin-polarised): 5.9 min on 16 vCPUs (Intel Xeon).", "Our DFT code, r²SCAN+rVV10 single point with electric field gradients on a coarser k-mesh as a check (8 atoms, 770 k-points, spin-polarised): 2.5 min on 16 vCPUs (Intel Xeon).", "Together these used 2.3 vCPU-hours."]}}